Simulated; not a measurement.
{"formula": "Y2MgNi4Sn3", "space_group": "P-4m2", "property": "orbital make-up of the electronic states", "method": {"name": "r²SCAN, with Löwdin's projections of the states", "program": "our DFT code", "known_error": "In our tests on 61 crystals, our DFT code and VASP agreed within 0.05 eV on a centre and 1 point on a share nine times in ten, but another choice of orbitals often changes a share by 10 to 60% of itself, and typically moves a centre by 0.1 eV, or by 0.3 for an early metal's d and 0.7 for a metal's p."}, "notes": ["Our DFT code projects the states on free atoms' orbitals, made orthogonal by Löwdin's method, and our own script averages over energy, so counts and shares are approximate.", "A shell's centre is the mean energy of the middle 80% of its filled states, over all its element's atoms, and its marks are the means around their 10% and 90% points. Its count includes its share of the bonds, so a formally empty shell has one too.", "Energies are from the Fermi level, and states are counted down to −12 eV, or −17 for Y 4d, Sn 5s and Sn 5p. A shell may have gaps between its marks, so its centre is a mean and needn't be a level. Weight in a distant band can pull a mark far out, and the centre too.", "Densities of states are of both spins, and are converged to about 5%, except beside narrow peaks and in dips. Those at the Fermi level are averaged over about 0.1 eV, so beside a steep edge they take in its tail.", "The rest of the states lies in shells that aren't named, such as most elements' outer s, or in no orbital, as between the atoms. Most metals' empty p shells aren't projected on, so their neighbours' counts and shares take in part of that weight.", "The d shell of Y is wide enough to take in part of the neighbours' states, so its weight in the filled states and at the Fermi level can be too high.", "These states are calculated without spin–orbit coupling, which would split Sn 5p."], "structure": {"cell": {"a": 4.302, "c": 10.18}, "sites": [["Y", "2g", 0, 0.5, 0.2619], ["Mg", "1a", 0, 0, 0], ["Ni", "1c", 0.5, 0.5, 0.5], ["Ni", "1d", 0, 0, 0.5], ["Ni", "2g", 0, 0.5, 0.8673], ["Sn", "1b", 0.5, 0.5, 0], ["Sn", "2g", 0, 0.5, 0.6281]], "relaxed_in": "r²SCAN", "starting_structure": "a calculated one from the Alexandria database"}, "values": {"filled_shells": {"Y 4d": {"electrons_per_atom": 2.1, "centre_eV": -2.17, "lower_mark_eV": -6.5, "upper_mark_eV": -0.2}, "Ni 3d": {"electrons_per_atom": 9.0, "centre_eV": -1.7, "lower_mark_eV": -2.8, "upper_mark_eV": -0.8}, "Sn 5s": {"electrons_per_atom": 1.4, "centre_eV": -7.99, "lower_mark_eV": -9.3, "upper_mark_eV": -4.2}, "Sn 5p": {"electrons_per_atom": 3.3, "centre_eV": -3.04, "lower_mark_eV": -4.9, "upper_mark_eV": -0.6}}, "states_at_the_fermi_level_per_eV_per_atom": 0.63, "mean_states_per_eV_per_atom_in_ranges_from_the_fermi_level": {"−1.5 to 0 eV": 1.26, "−0.3 to 0 eV": 0.81, "0 to 0.3 eV": 0.57, "0 to 1.5 eV": 0.43}, "shares_at_the_fermi_level_percent": {"Ni 3d": 39, "Y 4d": 27, "Sn 5p": 20, "Sn 5s": 2, "the rest": 12}, "states_at_the_fermi_level_per_eV_per_atom_of_its_element": {"Y 4d": 0.85, "Ni 3d": 0.62, "Sn 5s": 0.035, "Sn 5p": 0.42}}, "ground_state": {"method": "r²SCAN", "program": "our DFT code", "energy_above_hull_meV_per_atom": 65, "magnetic_order": "none"}, "notes_on_the_results": {"notes": ["Within 1.5 eV of the Fermi level the density of states, per eV and atom and averaged over about 0.1 eV, is highest (4.91) at the lower end of that range. Within 1.5 eV of the Fermi level it is lowest (0.30) at the upper end of that range."]}, "run_times": {"this_property": ["Our DFT code, r²SCAN single point with density of states (10 atoms, 256 k-points, 1,575-point k-mesh for the density of states): 29 s on 16 vCPUs (AMD EPYC)."]}}